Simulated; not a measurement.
{"formula": "PbS2", "space_group": "Pnnm", "property": "band gap", "method": {"name": "HSE06, without phonons or spin–orbit coupling, but for the values that name the coupling", "program": "dft", "known_error": "In our tests on 56 compounds of Tl, Pb or Bi, HSE06 without spin–orbit coupling missed the measured gap by 0.5 eV on average, and was usually too wide."}, "notes": ["HSE06's band edges were sought on its k-mesh, at points where the ground state's bands lie at or near their edges, and where its own levels pointed to a narrower gap. So a place that symmetry doesn't fix is usually taken from those bands, and is only rough.", "The change that spin–orbit coupling makes to the gap is from HSE06 made self-consistent with it.", "In our tests on 16 gaps under 4 eV, HSE06 with the coupling was 0.2 eV narrower than measured on average, and it can be 1 eV narrower in an ionic crystal.", "Coordinates of k are in the reciprocal axes of the conventional cell."], "caution": "The crystal's structure or ground state is in some doubt; see the notes after the results.", "structure": {"cell": {"a": 5.369, "b": 7.07, "c": 4.348}, "sites": [["Pb", "2a", 0, 0, 0], ["S", "4g", 0.1446, 0.4023, 0]], "relaxed_in": "r²SCAN+rVV10", "starting_structure": "a calculated one from the Open Quantum Materials Database"}, "values": {"band_gap_eV": 1.04, "gap_type": "indirect", "valence_top_at": "Γ", "conduction_bottom_at": "near k = (0.44, 0, 0)", "least_direct_gap_eV": 1.62, "least_direct_gap_at": "near k = (0.35, 0, 0.3)", "band_gap_with_spin_orbit_eV": 0.89, "least_direct_gap_with_spin_orbit_eV": 1.22}, "ground_state": {"method": "r²SCAN+rVV10", "program": "dft", "energy_above_hull_meV_per_atom": 109, "band_gap_eV": 0.62, "band_gap_with_spin_orbit_eV": 0.51, "magnetic_order": "none"}, "notes_on_the_results": {"notes": ["The remaining notes are on the crystal's structure and ground state.", "Another structure of this formula, one from the Materials Project in space group I4/mcm, lies 82 meV per atom below the crystal."]}, "run_times": {"this_property": ["HSE06 single point with band energies, 2 runs (6 atoms): 10 s (24 k-points, bands at 2 k-points) and 17 s (108 k-points, bands at 8 k-points) on 16 vCPUs (AMD EPYC).", "HSE06+SOC single point with band energies (6 atoms, 24 k-points, bands at 2 k-points): 42 s on 16 vCPUs (AMD EPYC).", "Together these used 18 vCPU-minutes."]}}